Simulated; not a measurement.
{"formula": "CaTi4O9", "space_group": "P4/n", "property": "orbital make-up of the electronic states", "method": {"name": "r²SCAN, with Löwdin's projections of the states", "program": "our DFT code", "known_error": "In our tests on 61 crystals, our DFT code and VASP agreed within 0.05 eV on a centre and 1 point on a share nine times in ten, but another choice of orbitals often changes a share by 10 to 60% of itself, and typically moves a centre by 0.1 eV, or by 0.3 for an early metal's d and 0.7 for a metal's p."}, "notes": ["Our DFT code projects the states on free atoms' orbitals, made orthogonal by Löwdin's method, and our own script averages over energy, so counts and shares are approximate.", "A shell's centre is the mean energy of the middle 80% of its filled states, over all its element's atoms, and its marks are the means around their 10% and 90% points. Its count includes its share of the bonds, so a formally empty shell has one too.", "What a shell has below the lowest energy that is counted, as in the 2s bands of N, O and F, is left out, so its count can be short.", "Energies are from the valence-band top, and states are counted down to −12 eV. A shell may have gaps between its marks, so its centre is a mean and needn't be a level. Weight in a distant band can pull a mark far out, and the centre too.", "The shares of the highest filled and the lowest empty state are means over any states that are degenerate with them. Those within 0.3 eV can differ, since a flatter band nearby can outweigh that state.", "The rest of the states lies in shells that aren't named, such as most elements' outer s, or in no orbital, as between the atoms. Most metals' empty p shells aren't projected on, so their neighbours' counts and shares take in part of that weight.", "The empty d shell of Ca is projected on for the shares, and not for the counts.", "The d shell of Ca is wide enough to take in part of the neighbours' states, so its weight in the filled states can be too high.", "The remaining notes are on the crystal's structure and ground state.", "In a wide-gap oxide of Ti, V, Nb, Ta, Mo or W, the gap in r²SCAN is typically 0 to 15% below the measured edge of absorption, by our tests."], "caution": "The crystal's structure or ground state is in some doubt; see the notes after the results.", "values": {"filled_shells": {"Ti 3d": {"electrons_per_atom": 2.0, "centre_eV": -2.56, "lower_mark_eV": -4.1, "upper_mark_eV": -0.8}, "O 2p": {"electrons_per_atom": 4.9, "centre_eV": -2.02, "lower_mark_eV": -4.0, "upper_mark_eV": -0.5}}, "shares_within_0.3_eV_of_the_valence_band_top_percent": {"O 2p": 88, "Ti 3d": 10, "Ca 3d": 1, "the rest": 2}, "shares_within_0.3_eV_of_the_conduction_band_bottom_percent": {"Ti 3d": 94, "O 2p": 5, "the rest": 1}, "shares_of_the_highest_filled_state_percent": {"O 2p": 89, "Ti 3d": 9, "the rest": 1}, "shares_of_the_lowest_empty_state_percent": {"Ti 3d": 96, "O 2p": 3, "Ca 3d": 1, "the rest": 1}}, "structure": {"origin_choice": 2, "cell": {"a": 8.44, "c": 4.784}, "sites": [["Ca", "2c", 0.25, 0.25, 0.3318], ["Ti", "8g", 0.0384, 0.657, 0.1445], ["O", "2a", 0.25, 0.75, 0], ["O", "8g", -0.0028, 0.3235, 0.515], ["O", "8g", 0.0434, 0.1452, 0.0067]], "relaxed_in": "r²SCAN", "starting_structure": "a calculated one from the Materials Project"}, "ground_state": {"method": "r²SCAN", "program": "our DFT code", "energy_above_hull_meV_per_atom": 114, "magnetic_order": "none"}, "notes_on_the_results": {"notes": ["The remaining notes are on the crystal's structure and ground state.", "Another structure of this formula, one built by analogy in space group Pmmn, lies 83 meV per atom below the crystal."]}, "run_times": {"this_property": ["Our DFT code, r²SCAN single point with density of states, 2 runs (28 atoms, 54 k-points, 588-point k-mesh for the density of states): 32 to 37 s each on 16 vCPUs (AMD EPYC).", "Of these, the runs added for the analysis of the shells (methods run: r²SCAN) used 8.5 vCPU-minutes.", "Of these, the runs added for the analysis of the band edges (methods run: r²SCAN) used 9.9 vCPU-minutes.", "A calculation may also rest on runs that weren't added for it."]}}